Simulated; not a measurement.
{"formula": "CuAu2Sn4", "space_group": "C2/m", "property": "Mössbauer parameters", "of": {"nucleus": "197Au"}, "method": {"name": "r²SCAN", "program": "dft", "known_error": "Those of linear gold(I) were 11 to 38% too small, and those of square-planar gold(III) up to 1.9 mm/s off, most of all where the measured one is near zero."}, "notes": ["Spin–orbit coupling is left out, which can move the gradients at and beside Au and Sn. In our tests it moved some heavy elements' by next to nothing, and Bi's in Bi₂Se₃ by over half.", "The line was fitted to shifts from −1.47 to +2.45 mm/s, so one outside that range may be further off.", "The remaining notes are on the crystal's structure and ground state.", "r²SCAN puts grey tin, the reference for Sn, about 0.1 eV per atom too far below white tin, the metal (against the real difference in Mehl et al., arXiv:2010.07168). So a metal's formation energy can be about 0.1 eV too high for each Sn atom, as our fit to measured intermetallics also finds, with a wide scatter. That changes its energy above the hull only where elemental Sn is a competing phase."], "values": {"sites": {"Au": {"isomer_shift_mm_per_s": null, "quadrupole_splitting_mm_per_s": -0.43, "Vzz_1e21_V_per_m2": -4.02, "asymmetry": 0.01, "Vzz_axis": "towards a neighbouring Cu"}}}, "structure": {"cell": {"a": 7.701, "b": 4.479, "c": 9.555, "beta": 105.47}, "sites": [["Cu", "2a", 0, 0, 0], ["Au", "4i", 0.0936, 0, 0.283], ["Sn", "4i", 0.203, 0, 0.6044], ["Sn", "4i", 0.3746, 0, 0.1217]], "relaxed_in": "r²SCAN", "starting_structure": "a calculated one from the Alexandria database"}, "ground_state": {"method": "r²SCAN", "program": "dft", "energy_above_hull_meV_per_atom": 41, "magnetic_order": "none"}, "notes_on_the_results": {"notes": ["The parameters are for atoms at rest. Velocities are for the γ ray of 77.3 keV. The splitting has the sign of eQVzz, for the ground level's tabulated quadrupole moment Q of +547 mb (Stone, IAEA, INDC(NDS)-0833, 2021).", "At Au the isomer shift comes out as +3.03 mm/s.", "By Löwdin's projections in the DFT code, Au's d orbitals hold 9.60 electrons, and dxy + dx²−y² − (dxz + dyz)/2 − dz² is 0.00, with z along the axis of Vzz. These counts move charge from anions to cations, so they compare only between sites with like neighbours, and to about 0.03 electron. A positive imbalance makes Vzz more positive, but uneven p orbitals, which aren't counted, often outweigh it.", "The isomer shift is against a source in Pt, from the density at the nucleus by a straight line that is fitted to the measured shifts of 12 sites. It misses those by nearly a fifth of their range, so the shift isn't given as a value.", "The remaining notes are on the crystal's structure and ground state.", "The crystal's structure is within 0.1 Å of space group R-3m.", "Another structure of this formula, one from Alexandria in space group C2/m, lies 25 meV per atom below the crystal."]}, "run_times": {"this_property": ["r²SCAN single point with electric field gradients (7 atoms, 2,592 k-points): 93 s on 16 vCPUs (Intel Xeon).", "r²SCAN single point with electric field gradients on a coarser k-mesh as a check (7 atoms, 1,176 k-points): 1.7 min on 4 vCPUs (Intel Xeon).", "r²SCAN single point (7 atoms, 576 k-points): 11 s on 16 vCPUs (AMD EPYC).", "Together these used 34 vCPU-minutes."]}}